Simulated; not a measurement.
{"formula": "RhCuZn2", "space_group": "Fm-3m", "property": "relaxed structure and formation energy", "method": {"name": "r²SCAN", "program": "dft", "known_error": "On alloys and other crystals with few anions or none in our tests, it missed measured formation enthalpies by 0.05 eV per atom and volumes by 1.5% on average. Its competing phases and elements may have used any of our builds. Put on one zero, their energies agreed within 0.13 meV per atom in nine of ten, but about one magnetic run in fifty ended in another state."}, "notes": ["A learned potential took the relaxation's first steps, and DFT finished it. No distortion of lower symmetry was looked for, except any that an order of spins or orbitals brings, so the crystal may be unstable against one.", "The hull is built from a list of measured and predicted phases of these elements, in the same method. Most of those were relaxed by a learned potential and then loosely by DFT, which in a few left the potential's cell as it was.", "In our tests the cohesive energies of 22 transition metals missed by 0.4 eV per atom on average, and a compound carries its elements' errors in proportion.", "The states at the Fermi level are averaged over about 0.1 eV.", "The formation energy is relative to fcc Rh, fcc Cu and hcp Zn.", "The relaxed crystal is itself among the listed phases, one from the Materials Project."], "caution": "Some of these results are doubtful; see the notes after them.", "values": {"formation_energy_eV_per_atom": -0.308, "energy_above_hull_meV_per_atom": 52, "cohesive_energy_eV_per_atom": 3.38, "band_gap_eV": 0.0, "states_at_fermi_level_per_eV_per_atom": 0.39, "unenhanced_sommerfeld_coefficient_mJ_per_K2_per_mol_of_atoms": 0.92, "density_g_per_cm3": 9.56, "volume_Å3_per_atom": 12.91, "magnetic_order": "none", "dimensions_of_bonding": 3, "is_polar": false, "nearest_neighbours_Å": {"Cu–Zn": 2.56, "Rh–Zn": 2.56}, "neighbours": {"Rh": "8 Zn at 2.56 Å and 6 Cu at 2.96 Å", "Cu": "8 Zn at 2.56 Å and 6 Rh at 2.96 Å", "Zn": "4 Rh at 2.56 Å, 4 Cu at 2.56 Å and 6 Zn at 2.96 Å"}, "lowest_mixture_of_other_formulas": [{"formula": "Rh2CuZn3", "space_group": "Cmmm", "share_of_atoms": 0.536, "formation_energy_eV_per_atom": -0.398, "structure_is_from": "Alexandria"}, {"formula": "Rh2Zn5", "space_group": "Pbam", "share_of_atoms": 0.25, "formation_energy_eV_per_atom": -0.411, "structure_is_by_analogy": true}, {"formula": "Cu3Zn", "space_group": "Pm-3m", "share_of_atoms": 0.214, "formation_energy_eV_per_atom": -0.076, "structure_is_by_analogy": true}], "energy_above_that_mixture_meV_per_atom": 24}, "structure": {"cell": {"a": 5.911}, "sites": [["Rh", "4a", 0, 0, 0], ["Cu", "4b", 0.5, 0.5, 0.5], ["Zn", "8c", 0.25, 0.25, 0.25]], "relaxed_in": "r²SCAN", "before_relaxation": {"source": "a calculated one from the Open Quantum Materials Database", "space_group": "Fm-3m", "cell": {"a": 5.979}, "sites": [["Rh", "4a", 0, 0, 0], ["Cu", "4b", 0.5, 0.5, 0.5], ["Zn", "8c", 0.25, 0.25, 0.25]]}}, "notes_on_the_results": {"notes": ["In a separate calculation of its elastic constants at 0 K, a strain lowered the structure's energy, so it came out mechanically unstable. These values are for it undistorted.", "The crystal lies 52 meV per atom above another structure of this formula, one from OQMD in space group P4/mmm. That structure has a formation energy of −0.360 eV per atom and 12.9 Å³ per atom, and is listed with 4 atoms in its primitive cell. On its own mesh of k-points, that structure's gap is zero in r²SCAN.", "No lower state came from starting with parallel or opposed spins."]}, "run_times": {"relaxation_and_ground_state": ["The learned potential PET-MAD, first guess at the structure, which DFT may not use (4 atoms): 15 s on 4 vCPUs (AMD EPYC).", "r²SCAN single point, 8 runs: from 2 s (4 atoms, 9×9×9 k-mesh, light settings) to 11 s (8 atoms, 432 k-points, spin-polarised, light settings) on 4 vCPUs (AMD EPYC), summing to 44 s.", "r²SCAN relaxation, 2 runs (4 atoms, 4 steps): 7 s (9×9×9 k-mesh) and 7 s (16×16×16 k-mesh) on 4 vCPUs (AMD EPYC).", "r²SCAN single point with band energies (4 atoms, 1,024 k-points, bands at 145 k-points): 9 s on 4 vCPUs (AMD EPYC).", "Together these used 5.5 vCPU-minutes."]}}